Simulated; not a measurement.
{"formula": "SrCu2GeSe4", "space_group": "I222", "property": "band gap", "method": {"name": "HSE06, without phonons or spin–orbit coupling, but for the values that name the coupling", "program": "dft", "known_error": "In our tests on 80 compounds of Cu or Ag, HSE06 missed the measured gap by 0.35 eV on average, and was usually too narrow."}, "notes": ["The change that spin–orbit coupling makes to the gap is from HSE06 made self-consistent with it.", "Coordinates of k are in the reciprocal axes of the conventional cell."], "structure": {"cell": {"a": 6.567, "b": 7.32, "c": 8.049}, "sites": [["Sr", "2a", 0, 0, 0], ["Cu", "4j", 0, 0.5, 0.1637], ["Ge", "2c", 0, 0, 0.5], ["Se", "8k", 0.2125, 0.1836, 0.6707]], "relaxed_in": "r²SCAN", "starting_structure": "a calculated one from the Alexandria database"}, "values": {"band_gap_eV": 0.76, "gap_type": "direct", "valence_top_at": "zone-boundary point k = (0, 0, 1)", "conduction_bottom_at": "zone-boundary point k = (0, 0, 1)", "least_direct_gap_eV": 0.76, "band_gap_with_spin_orbit_eV": 0.77, "least_direct_gap_with_spin_orbit_eV": 0.77}, "ground_state": {"method": "r²SCAN", "program": "dft", "energy_above_hull_meV_per_atom": 58, "band_gap_eV": 0.1, "magnetic_order": "none"}, "notes_on_the_results": {"notes": ["The remaining notes are on the crystal's structure and ground state.", "Another structure of this formula, one from the Materials Project in space group Ama2, lies 47 meV per atom below the crystal."]}, "run_times": {"this_property": ["HSE06 single point, 4 runs (8 atoms): from 20 s (4×4×4 k-mesh) to 24 s (96 k-points) on 16 vCPUs (AMD EPYC), summing to 87 s.", "HSE06 single point with band energies, 2 runs (8 atoms): 34 s (4×4×4 k-mesh, bands at 4 k-points) and 36 s (96 k-points, bands at 5 k-points) on 16 vCPUs (AMD EPYC).", "r²SCAN+SOC single point with band energies (8 atoms, 144 k-points, with a search for the band edges over many further k-points): 24 s on 16 vCPUs (AMD EPYC).", "HSE06+SOC single point (8 atoms, 4×4×4 k-mesh): 2.6 min on 16 vCPUs (AMD EPYC).", "HSE06+SOC single point with band energies (8 atoms, 4×4×4 k-mesh, bands at 4 k-points): 2.6 min on 32 vCPUs (AMD EPYC).", "Together these used 2.9 vCPU-hours."]}}